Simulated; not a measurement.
{"formula": "Fe2Pd3", "space_group": "Cmcm", "property": "plasma frequency and Fermi velocity", "method": {"name": "r²SCAN", "program": "Our DFT code and BoltzTraP2 26.3.1", "known_error": "In our tests on 28 metals, its plasma frequencies missed the measured ones by 13% in the median and were mostly too high, most of all in the magnets Fe and FeSn, at 1.7 and 2.6 times the measured."}, "notes": ["BoltzTraP2 interpolated the bands from 12663 irreducible k-points. The sums over the Fermi surface are at 300 K, without spin–orbit coupling. The plasma frequency is Drude's, unscreened. All electrons are taken to have one mean free path λ, which isn't calculated. Correlations that make electrons heavier are left out.", "These are the figures of the magnetic order that is given, and can change much with that order.", "The remaining notes are on the crystal's structure and ground state.", "r²SCAN puts the magnetic metals Cr, Fe and Co too low in energy beside many of their compounds, so one that has been made can seem unstable, most of all where that element is among its competing phases.", "r²SCAN can give a metal moments that are too large, or that the real one lacks, and can choose the wrong order."], "structure": {"cell": {"a": 14.095, "b": 4.524, "c": 4.443}, "sites": [["Fe", "8g", 0.1031, 0.2101, 0.25], ["Pd", "4c", 0, 0.7051, 0.25], ["Pd", "8g", 0.1937, 0.7061, 0.25]], "relaxed_in": "r²SCAN", "starting_structure": "a calculated one from the Alexandria database"}, "values": {"plasma_frequency_eV": 5.45, "rms_fermi_velocity_1e5_m_per_s": 5.67, "resistivity_times_mean_free_path_1e-16_ohm_m2": 12.7, "lowest_plasma_frequency_eV": 5.3, "highest_plasma_frequency_eV": 5.58, "resistivity_times_mean_free_path_along_best_axis_1e-16_ohm_m2": 11.6, "resistivity_times_mean_free_path_along_worst_axis_1e-16_ohm_m2": 14.4, "spin_polarisation_of_current_percent": 71}, "ground_state": {"method": "r²SCAN", "program": "our DFT code", "energy_above_hull_meV_per_atom": 32, "magnetic_order": "ferromagnetic"}, "repeats": [{"of": "a sum over the Fermi surface", "report": ["Fermi surface at 300 K, on the structure that our DFT code relaxed, by BoltzTraP2 on VASP's bands in r²SCAN without spin–orbit coupling.", "The plasma frequency is 5.55 eV along b, 5.39 along c and 5.28 along a, with a root mean square of 5.41. The root-mean-square velocity is 5.65 × 10⁵ m/s.", "With one mean free path for all electrons, the resistivity times that path is 11.7 × 10⁻¹⁶ Ω m² along b, 12.7 along c and 14.6 along a, with a harmonic mean of 12.9.", "The mean plasma frequency is 5.01 eV for the majority spin and 2.04 eV for the minority spin, which add in squares. In this sum the two have 0.13 and 0.37 states per eV and atom, with root-mean-square velocities of 10.2 and 2.49 × 10⁵ m/s. With one relaxation time, the current's spin polarisation is 71%, in favour of the majority spin.", "Each run chooses its own uniform k-mesh, which here has 33,600 points, so part of any difference from another run may be the mesh's."], "run_times": {"this_calculation": ["BoltzTraP2, band interpolation and Boltzmann transport, 4 runs (10 atoms, 15 bands): from 29 s (100 irreducible k-points) to 40 s (1,708 irreducible k-points) on 4 vCPUs (AMD EPYC), summing to 2.2 min.", "BoltzTraP2, band interpolation and Boltzmann transport (10 atoms, 15 bands, 4,665 irreducible k-points): 83 s on 32 vCPUs (AMD EPYC)."]}}], "notes_on_the_results": {"notes": ["The plasma frequency is 5.58 eV along b, 5.46 along c and 5.30 along a, with a root mean square of 5.45.", "The resistivity times λ is 11.6 × 10⁻¹⁶ Ω m² along b, 12.4 along c and 14.4 along a, with a harmonic mean of 12.7.", "The mean plasma frequency is 5.04 eV for the majority spin and 2.06 eV for the minority spin, which add in squares. In these sums the two spins have 0.13 and 0.37 states per eV and atom, with root-mean-square velocities of 10.3 and 2.49 × 10⁵ m/s. With one relaxation time, the current's spin polarisation is 71%, in favour of the majority spin."]}, "run_times": {"this_property": ["Our DFT code, r²SCAN single point with band energies, 64 runs (10 atoms, 648 k-points, spin-polarised): from 23 s (bands at 320 k-points) to 51 s (bands at 352 k-points) on 16 vCPUs (AMD EPYC), summing to 38 min.", "BoltzTraP2, band interpolation and Boltzmann transport, 4 runs (10 atoms): from 30 s (15 bands, 650 irreducible k-points) to 42 s (17 bands, 1,708 irreducible k-points) on 4 vCPUs (AMD EPYC), summing to 2.4 min.", "BoltzTraP2, band interpolation and Boltzmann transport, 2 runs (10 atoms, 17 bands): 1.9 min (4,665 irreducible k-points) and 5.5 min (12,663 irreducible k-points) on 32 vCPUs.", "Together these used 14 vCPU-hours."]}}